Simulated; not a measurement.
{"formula": "Li4Dy3YS8", "space_group": "R-3m", "property": "Bader charges", "method": {"name": "r²SCAN, with Bader's analysis of the density", "program": "our DFT code", "known_error": "In our tests on ten compounds of lanthanides with 4f in the core, our DFT code's charge on the lanthanide was 0.03 to 0.08 e higher than VASP's, and no other element's differed by more."}, "notes": ["A Bader charge is not an oxidation state: in a salt it's usually smaller, and in an alloy it also counts how the atoms share the space.", "Our own script averages the atoms' charges, and gives any maximum of the density on a bond between two like atoms of a non-metal or metalloid to those atoms.", "The remaining notes are on the crystal's structure and ground state.", "Dy is calculated as trivalent, with its 4f electrons held in the core, so their moment and levels are left out. Its PAW file is pslibrary's, regenerated with an added f projector that was set by agreement with VASP.", "The gap in r²SCAN is usually too narrow, but the 4f levels that are left out, above all Pr's and Tb's, can really lie inside a wide gap, and make the real one narrower still."], "structure": {"cell": {"a": 7.809, "c": 18.514}, "sites": [["Li", "3a", 0, 0, 0], ["Li", "9e", 0.5, 0, 0], ["Dy", "9d", 0.5, 0, 0.5], ["Y", "3b", 0, 0, 0.5], ["S", "6c", 0, 0, 0.2498], ["S", "18h", 0.1665, 0.8335, 0.0835]], "relaxed_in": "r²SCAN", "starting_structure": "a calculated one from the Alexandria database"}, "values": {"mean_charges_e": {"Li": 0.91, "Dy": 1.95, "Y": 2.02, "S": -1.44}, "mean_basin_volumes_Å3": {"Li": 3.9, "Dy": 15.3, "Y": 14.1, "S": 31.3}}, "ground_state": {"method": "r²SCAN", "program": "our DFT code", "energy_above_hull_meV_per_atom": 0, "magnetic_order_without_4f_moments": "none"}, "run_times": {"this_property": ["Our DFT code, r²SCAN single point with Bader charges (16 atoms, 5×5×5 k-mesh): 23 s on 4 vCPUs (Intel Xeon)."]}}